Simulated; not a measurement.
{"formula": "Y6GaTe5", "space_group": "C2/m", "property": "optical response and colour of a metal", "method": {"name": "r²SCAN+rVV10", "program": "dft", "known_error": "In our tests on 21 metals, its reflectance near 633 nm missed the measured one by 4 percentage points in the median, but by 19 to 28 in copper, TiN and AuAl₂, and in an earlier test by 38 in VN."}, "notes": ["The spectrum is that of independent particles, without local fields or spin–orbit coupling. The free electrons' damping isn't calculated, but taken as 0.1 eV. The transitions between bands are smeared by 0.1 eV, and their lifetimes, which would smooth peaks and dips, are left out.", "A reflectance is a flat surface's at normal incidence, and the colour is that of its mirror reflection in daylight. They and ε are means over polarisations. The film is free-standing and has that mean ε, and the sunlight is AM1.5G. The sphere is far smaller than the wavelength, and a value for a range is a mean over photon energy. The dip is the lowest clear local minimum from 390 to 750 nm, and its place is only rough.", "The lowest plasmon is taken as the first energy at which ε₁ rises through zero with an ε₂ under 2, or under 5 if that zero is sharp. The strongest peak of energy loss can lie far higher. Over 8 eV ε₁ often grazes zero, so the plasmon can be many eV wide, and another zero could have counted. Its energy hasn't been tested against measurement."], "values": {"unscreened_plasma_energy_of_free_electrons_eV": 3.75, "least_unscreened_plasma_energy_over_polarisations_eV": 3.58, "polarisation_of_plasmon_and_onset": "none, as they are those of the mean ε", "lowest_plasmon_eV": 15.68, "interband_onset_eV": null, "reflectance_percent": {"450 nm": 24, "550 nm": 31, "633 nm": 30, "650 nm": 30}, "permittivity_at_633_nm": {"ε1": 4.0, "ε2": 7.1}, "dip_in_reflectance": {"wavelength_nm": 420, "reflectance_percent": 24}, "interband_ε2": {"0.5 eV": 14, "0.75 eV": 7.5, "1 eV": 4.0, "1.25 eV": 4.5, "1.5 eV": 8.1, "2 eV": 7.0, "3 eV": 4.8, "5 eV": 8.0}, "colour_CIELAB": {"L*": 62, "a*": -3, "b*": 8, "C*": 9}, "sunlight_absorbed_by_an_opaque_piece_percent": 61, "daylight_through_a_10_nm_film_percent": 51, "width_of_hyperbolic_range_eV": 0.0, "absorption_of_a_small_sphere_in_water_um2_per_um3": {"400 to 700 nm": 17, "700 to 1350 nm": 14}, "mean_interband_ε2_from_800_to_2500_nm": 6.7}, "structure": {"cell": {"a": 7.507, "b": 12.948, "c": 7.498, "beta": 109.34}, "sites": [["Y", "4i", 0.2271, 0, 0.7612], ["Y", "8j", 0.2311, 0.1547, 0.2319], ["Ga", "2a", 0, 0, 0], ["Te", "2d", 0, 0.5, 0.5], ["Te", "4g", 0, 0.3355, 0], ["Te", "4h", 0, 0.1756, 0.5]], "relaxed_in": "r²SCAN+rVV10", "starting_structure": "a calculated one from the Alexandria database"}, "ground_state": {"method": "r²SCAN+rVV10", "program": "dft", "energy_above_hull_meV_per_atom": 0, "magnetic_order": "none"}, "notes_on_the_results": {"notes": ["The free electrons' plasma energy is 3.75 eV (3.9 along b, 3.8 at 51° from a and 3.6 at 32° from c). The mean ε₁ first rises through zero at 1.19 eV, but with an ε₂ of 4.6 that is too damped to count as a plasmon. With such a loss a zero counts only if its width is under a fifth of its energy, and this one's width is 0.28 eV, which depends on the assumed damping. The lowest zero that is sharp, or has little loss, is the plasmon at 15.68 eV.", "Up to 8 eV, the mean ε₂ of the transitions between bands has local peaks of 8.0 at 1.6 eV and 9.1 at 5.7 eV. It is already over 1 at 0.3 eV, the lowest energy that is looked at, so no onset is given. A clear window, in which it stays under 1 just above the plasmon, is looked for only where the plasmon lies under 5 eV.", "At 633 nm, depending on the polarisation, the reflectance runs from 28 to 31%, a contrast of 3 points.", "Between 0.5 and 5 eV, a small sphere of it in water absorbs with its most prominent peak at 1.11 eV, where its cross-section for each volume is 26 μm² per μm³ and ε is −3.1 + 4.0i for the polarisation that absorbs most. By 5 eV that cross-section has risen further, to 42. The sphere's plasmon needs ε₁ near −3.5 and a small ε₂.", "From 5.88 eV to 6.04 eV, ε₁ is negative for one polarisation and positive for another. But to count as hyperbolic it has to be larger in size than ε₂ in both, and no such range is 0.05 eV wide. Within that stretch it comes nearest at 5.95 eV, where ε is −0.34 + 8.9i along a and 0.35 + 8.9i along b."]}, "run_times": {"this_property": ["r²SCAN+rVV10 single point with independent-particle optics (12 atoms, 192 k-points, 96-point k-mesh for the optics, 205 bands, k·p interpolation between the k-points): 69 s on 16 vCPUs (AMD EPYC)."]}}